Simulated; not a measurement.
{"formula": "Cs4SrHg3F12", "space_group": "Im-3m", "property": "relaxed structure and formation energy", "method": {"name": "r²SCAN", "program": "dft", "known_error": "On oxides and halides in our tests, it missed measured formation enthalpies by 0.07 eV per atom and volumes by 1% on average. Its competing phases and elements may have used any of our builds. Put on one zero, their energies agreed within 0.13 meV per atom in nine of ten, but about one magnetic run in fifty ended in another state."}, "notes": ["A learned potential took the relaxation's first steps, and DFT finished it. No distortion of lower symmetry was looked for, except any that an order of spins or orbitals brings, so the crystal may be unstable against one.", "The values with spin–orbit coupling rest on a further run, with no atom moved. All the others leave it out.", "The hull is built from a list of measured and predicted phases of these elements, in the same method. Most of those were relaxed by a learned potential and then loosely by DFT, which in a few left the potential's cell as it was.", "A label such as F1 counts that element's sites, in the structure's order.", "The formation energy is relative to bcc Cs, fcc Sr (ferromagnetic in r²SCAN, unlike the real metal; the moments lower that metal by about 8 meV per Sr atom), solid Hg and F₂ molecules.", "Our list of phases has no other structure of this formula, so none was compared.", "The gap of a halide in r²SCAN is typically 25 to 35% too narrow, by our tests.", "With spin–orbit coupling a gap in r²SCAN is usually too narrow, so it needn't be nearer the real one than the gap without."], "caution": "Some of these results are doubtful; see the notes after them.", "values": {"formation_energy_eV_per_atom": -2.569, "energy_above_hull_meV_per_atom": 12, "cohesive_energy_eV_per_atom": 3.39, "band_gap_eV": 2.22, "density_g_per_cm3": 6.07, "volume_Å3_per_atom": 19.84, "magnetic_order": "none", "formation_energy_with_spin_orbit_eV_per_atom": -2.56, "band_gap_with_spin_orbit_eV": 2.11, "dimensions_of_bonding": 3, "is_polar": false, "nearest_neighbours_Å": {"Hg–F": 2.27, "Sr–F": 2.36, "Cs–F": 3.27}, "neighbours": {"Cs": "12 F at 3.27 Å [CsF₁₂ cuboctahedron]", "Sr": "6 F at 2.36 Å [SrF₆ octahedron]", "Hg": "6 F (2 at 2.27 and 4 at 2.31 Å) [HgF₆ octahedron]", "F1": "2 Hg at 2.31 Å (180° apart) and 4 Cs at 3.27 Å", "F2": "1 Hg at 2.27 Å, 1 Sr at 2.36 Å and 4 Cs at 3.27 Å"}, "lowest_mixture_of_other_formulas": [{"formula": "Cs4Hg3F10", "space_group": "I4/mmm", "share_of_atoms": 0.85, "formation_energy_eV_per_atom": -2.289, "structure_is_by_analogy": true}, {"formula": "SrF2", "space_group": "Fm-3m", "share_of_atoms": 0.15, "formation_energy_eV_per_atom": -4.24, "structure_is_from": "the Materials Project"}], "energy_above_that_mixture_meV_per_atom": 12}, "structure": {"cell": {"a": 9.258}, "sites": [["Cs", "8c", 0.25, 0.25, 0.25], ["Sr", "2a", 0, 0, 0], ["Hg", "6b", 0, 0.5, 0.5], ["F", "12d", 0.25, 0, 0.5], ["F", "12e", 0.2551, 0, 0]], "relaxed_in": "r²SCAN", "before_relaxation": {"source": "a calculated one from the Alexandria database", "space_group": "Im-3m", "cell": {"a": 9.414}, "sites": [["Cs", "8c", 0.25, 0.25, 0.25], ["Sr", "2a", 0, 0, 0], ["Hg", "6b", 0, 0.5, 0.5], ["F", "12d", 0.25, 0, 0.5], ["F", "12e", 0.2541, 0, 0]]}}, "notes_on_the_results": {"notes": ["Through its 6 F, Sr shares corners with 6 Hg. Through its 6 F, Hg shares corners with 2 Sr and 4 Hg (Hg–F–Hg 180°). That count leaves out Cs.", "No moments survive from a start with parallel spins.", "Whether the band gap is direct is left open, since the calculated cell is nearly 4 copies of a smaller one, whose bands it folds together."]}, "run_times": {"relaxation_and_ground_state": ["The learned potential PET-MAD, first guess at the structure, which DFT may not use (20 atoms): 14 s on 4 vCPUs (AMD EPYC).", "r²SCAN single point, 3 runs (20 atoms): from 13 s (3×3×3 k-mesh) to 19 s (5×5×5 k-mesh) on 4 vCPUs (Intel Xeon), summing to 51 s.", "r²SCAN relaxation (20 atoms, 3×3×3 k-mesh, 5 steps): 17 s on 4 vCPUs (Intel Xeon).", "r²SCAN single point with band energies, 2 runs (20 atoms, 3×3×3 k-mesh): 13 s (bands at 2 k-points) and 27 s (bands at 22 k-points) on 4 vCPUs (Intel Xeon).", "r²SCAN+SOC single point with band energies, 2 runs (20 atoms, 3×3×3 k-mesh): 10 s (bands at 6 k-points) and 22 s (with a search for the band edges over many further k-points) on 16 vCPUs (Intel Xeon).", "Together these used 17 vCPU-minutes."]}}